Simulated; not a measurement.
{"formula": "Nd5O4(TeO3)2Cl3", "space_group": "C2/m", "property": "orbital make-up of the electronic states", "method": {"name": "r²SCAN, with Löwdin's projections of the states", "program": "our DFT code", "known_error": "In our tests on 61 crystals, our DFT code and VASP agreed within 0.05 eV on a centre and 1 point on a share nine times in ten, but another choice of orbitals often changes a share by 10 to 60% of itself, and typically moves a centre by 0.1 eV, or by 0.3 for an early metal's d and 0.7 for a metal's p."}, "notes": ["Our DFT code projects the states on free atoms' orbitals, made orthogonal by Löwdin's method, and our own script averages over energy, so counts and shares are approximate.", "A shell's centre is the mean energy of the middle 80% of its filled states, over all its element's atoms, and its marks are the means around their 10% and 90% points. Its count includes its share of the bonds, so a formally empty shell has one too.", "What a shell has below the lowest energy that is counted, as in the 2s bands of N, O and F, is left out, so its count can be short.", "Energies are from the valence-band top, and states are counted down to −12 eV, or −17 for Te 5s. A shell may have gaps between its marks, so its centre is a mean and needn't be a level. Weight in a distant band can pull a mark far out, and the centre too.", "The shares of the highest filled and the lowest empty state are means over any states that are degenerate with them. Those within 0.3 eV can differ, since a flatter band nearby can outweigh that state.", "The rest of the states lies in shells that aren't named, such as most elements' outer s, or in no orbital, as between the atoms. Most metals' empty p shells aren't projected on, so their neighbours' counts and shares take in part of that weight.", "The d shell of Nd is wide enough to take in part of the neighbours' states, so its weight in the filled states can be too high.", "These states are calculated without spin–orbit coupling, which would split Te 5p.", "The remaining notes are on the crystal's structure and ground state.", "Nd is calculated as trivalent, with its 4f electrons held in the core, so their moment and levels are left out. Its PAW file is pslibrary's, regenerated with an added f projector that was set by agreement with VASP.", "The gap in r²SCAN is usually too narrow, but the 4f levels that are left out, above all Pr's and Tb's, can really lie inside a wide gap, and make the real one narrower still.", "The ground state's values with spin–orbit coupling are our DFT code's without it, plus the changes that VASP finds in r²SCAN, since our DFT code can't add it with our PAW files that hold 4f electrons in the core."], "structure": {"cell": {"a": 12.762, "b": 5.668, "c": 10.196, "beta": 90.32}, "sites": [["Nd", "2a", 0, 0, 0], ["Nd", "4i", 0.2908, 0, 0.1052], ["Nd", "4i", 0.3985, 0, 0.7684], ["Te", "4i", 0.0854, 0, 0.6733], ["Cl", "2d", 0, 0.5, 0.5], ["Cl", "4i", 0.1624, 0, 0.3491], ["O", "4i", 0.2246, 0, 0.7192], ["O", "8j", 0.052, 0.2415, 0.7957], ["O", "8j", 0.1456, 0.2534, 0.058]], "relaxed_in": "r²SCAN", "starting_structure": "a calculated one from the Materials Project"}, "values": {"filled_shells": {"Nd 5d": {"electrons_per_atom": 1.2, "centre_eV": -2.18, "lower_mark_eV": -4.2, "upper_mark_eV": -0.9}, "Te 5s": {"electrons_per_atom": 1.4, "centre_eV": -8.2, "lower_mark_eV": -10.1, "upper_mark_eV": -1.1}, "Te 5p": {"electrons_per_atom": 1.9, "centre_eV": -4.25, "lower_mark_eV": -5.1, "upper_mark_eV": -1.4}, "Cl 3p": {"electrons_per_atom": 5.6, "centre_eV": -1.6, "lower_mark_eV": -2.7, "upper_mark_eV": -0.7}, "O 2p": {"electrons_per_atom": 4.9, "centre_eV": -1.97, "lower_mark_eV": -4.6, "upper_mark_eV": -0.5}}, "shares_within_0.3_eV_of_the_valence_band_top_percent": {"O 2p": 87, "Cl 3p": 5, "Nd 5d": 4, "the rest": 3}, "shares_within_0.3_eV_of_the_conduction_band_bottom_percent": {"Te 5p": 53, "O 2p": 17, "Nd 5d": 11, "Cl 3p": 1, "the rest": 17}, "shares_of_the_highest_filled_state_percent": {"O 2p": 91, "Nd 5d": 5, "Cl 3p": 2, "the rest": 2}, "shares_of_the_lowest_empty_state_percent": {"Te 5p": 54, "O 2p": 16, "Nd 5d": 12, "Cl 3p": 1, "the rest": 17}}, "ground_state": {"method": "r²SCAN", "program": "our DFT code", "energy_above_hull_meV_per_atom": 0, "magnetic_order_without_4f_moments": "none"}, "run_times": {"this_property": ["Our DFT code, r²SCAN single point with density of states (20 atoms, 75 k-points, 726-point k-mesh for the density of states): 42 s on 16 vCPUs (AMD EPYC)."]}}